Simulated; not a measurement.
{"formula": "La2YMg", "space_group": "P4mm", "property": "electric field gradients and quadrupole couplings", "method": {"name": "r²SCAN", "program": "dft", "known_error": "In our tests on 74 crystals, none a known magnet or with a U, 83 quadrupole couplings lay typically 10% from the measured ones, but small ones can be far off, and in four salts with nearly degenerate d orbitals Fe's Mössbauer splittings were mostly 1.6 to 3 times too large."}, "notes": ["The gradients are those of the magnetic state, whose order, uneven filling of the orbitals or slight distortion can give a site a gradient or an asymmetry that the structure's symmetry forbids.", "The remaining notes are on the crystal's structure and ground state.", "r²SCAN can give a metal moments that are too large, or that the real one lacks, and can choose the wrong order."], "caution": "Some of these results are doubtful; see the notes after them.", "structure": {"cell": {"a": 3.812, "c": 9.227}, "sites": [["La", "1a", 0, 0, 0], ["La", "1b", 0.5, 0.5, 0.2812], ["Y", "1a", 0, 0, 0.5522], ["Mg", "1b", 0.5, 0.5, 0.7609]], "relaxed_in": "r²SCAN", "starting_structure": "a calculated one from the Alexandria database"}, "values": {"sites": null}, "ground_state": {"method": "r²SCAN", "program": "dft", "energy_above_hull_meV_per_atom": 16, "magnetic_order": "antiferromagnetic"}, "notes_on_the_results": {"notes": ["The gradients are for atoms at rest. Vzz is the tensor's principal value of largest size, in 10²¹ V/m², and η its asymmetry. C_Q is the size of eQVzz/h, for ¹³⁹La, which has spin 7/2 and Q = +206 mb (Stone, IAEA, INDC(NDS)-0833, 2021). A site's number counts its element's sites in the structure's order. None is given as a value, since a gradient at La didn't settle.", "The gradient at La1 didn't settle, since its Vzz of about −2.21 changes by 1.17 on a coarser mesh of k-points.", "The gradient at La2 didn't settle, since its Vzz of about −0.52 changes by 1.03 on a coarser mesh of k-points.", "Vzz at other sites: Y +2.18, Mg −0.19. Vzz at Mg is unsure, since it changes much with the k-points.", "At another element's site that isn't called unsure, a coarser mesh of k-points may change the gradient by up to a quarter, or by 0.04 × 10²¹ V/m² where it is small."]}, "run_times": {"this_property": ["r²SCAN single point with electric field gradients, 2 runs (8 atoms, spin-polarised): 2.5 min (1,452 k-points) and 2.5 min (864 k-points) on 16 vCPUs."]}}